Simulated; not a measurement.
{"formula": "RbMgInCl6", "space_group": "P312", "property": "effective masses", "method": {"name": "r²SCAN+rVV10 without spin–orbit coupling or phonons, as the bare bands' conductivity masses, averaged over each edge's carriers at 300 K", "program": "The DFT code and BoltzTraP2 26.3.1", "known_error": "We have no test on bands as narrow as its holes', whose masses depend strongly on the functional, and whose real carriers often hop as small polarons, while in our tests the electrons' masses of 12 semiconductors were 8% off HSE06's."}, "notes": ["A carrier's mass is the harmonic mean over directions.", "The distance to the next band is the least at one k-point, among the states within 0.1 eV of the edge.", "Spin–orbit coupling on its heavy atoms can change the masses markedly.", "Coordinates of k are in the reciprocal axes of the conventional cell.", "The remaining notes are on the crystal's structure and ground state.", "The gap of a halide in r²SCAN+rVV10 is typically 25 to 35% too narrow, by our tests."], "values": {"electron_mass_mₑ": 0.88, "electron_masses_by_direction_mₑ": {"in the ab plane": 0.87, "along c": 0.91}, "electron_density_of_states_mass_mₑ": 0.82, "effective_density_of_conduction_states_at_300_K_per_cm3": 1.9e+19, "conduction_bottom_at": "Γ", "distance_to_the_next_conduction_band_eV": 2.35, "hole_mass_mₑ": 6.7, "hole_masses_by_direction_mₑ": {"in the ab plane": 4.7, "along c": 40}, "hole_density_of_states_mass_mₑ": 22, "effective_density_of_valence_states_at_300_K_per_cm3": 2.5e+21, "valence_top_at": "near k = (0.11, 0.11, 0.3)", "distance_to_the_next_valence_band_eV": 0.0}, "structure": {"cell": {"a": 6.502, "c": 7.228}, "sites": [["Rb", "1a", 0, 0, 0], ["Mg", "1d", "1/3", "2/3", 0.5], ["In", "1f", "2/3", "1/3", 0.5], ["Cl", "6l", 0.0028, 0.3701, 0.6991]], "relaxed_in": "r²SCAN+rVV10", "starting_structure": "a calculated one from the Alexandria database"}, "ground_state": {"method": "r²SCAN+rVV10", "program": "dft", "energy_above_hull_meV_per_atom": 12, "magnetic_order": "none"}, "run_times": {"this_property": ["r²SCAN+rVV10 single point with band energies, 2 runs (9 atoms, 4×4×4 k-mesh): 14 s (bands at 1 k-point) and 18 s (bands at 40 k-points) on 4 vCPUs (Intel Xeon).", "r²SCAN+rVV10 single point with band energies, 4 runs (9 atoms, 4×4×4 k-mesh): from 8 s (bands at 257 k-points) to 29 s (bands at 320 k-points) on 16 vCPUs, summing to 84 s.", "BoltzTraP2, band interpolation and Boltzmann transport (9 atoms, 8 bands, 496 irreducible k-points): 9 s on 4 vCPUs (AMD EPYC).", "Together these used 25 vCPU-minutes."]}}